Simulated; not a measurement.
{"formula": "WPd7", "space_group": "I4/mmm", "property": "relaxed structure and formation energy", "method": {"name": "r²SCAN", "program": "dft", "known_error": "On alloys and other crystals with few anions or none in our tests, it missed measured formation enthalpies by 0.05 eV per atom and volumes by 1.5% on average. Its competing phases and elements may have used any of our builds. Put on one zero, their energies agreed within 0.13 meV per atom in nine of ten, but about one magnetic run in fifty ended in another state."}, "notes": ["A learned potential took the relaxation's first steps, and DFT finished it. No distortion of lower symmetry was looked for, except any that an order of spins or orbitals brings, so the crystal may be unstable against one.", "The values with spin–orbit coupling rest on a further run, with no atom moved. All the others leave it out.", "The hull is built from a list of measured and predicted phases of these elements, in the same method. Most of those were relaxed by a learned potential and then loosely by DFT, which in a few left the potential's cell as it was.", "In our tests the cohesive energies of 22 transition metals missed by 0.4 eV per atom on average, and a compound carries its elements' errors in proportion.", "The states at the Fermi level are averaged over about 0.1 eV.", "A label such as Pd1 counts that element's sites, in the structure's order.", "The formation energy is relative to bcc W and fcc Pd (ferromagnetic in r²SCAN, unlike the real metal; the moments lower that metal by about 10 meV per Pd atom).", "Our list of phases has no other structure of this formula, so none was compared."], "values": {"formation_energy_eV_per_atom": -0.057, "energy_above_hull_meV_per_atom": 48, "cohesive_energy_eV_per_atom": 4.64, "band_gap_eV": 0.0, "states_at_fermi_level_per_eV_per_atom": 0.74, "unenhanced_sommerfeld_coefficient_mJ_per_K2_per_mol_of_atoms": 1.73, "density_g_per_cm3": 12.94, "volume_Å3_per_atom": 14.9, "magnetic_order": "none", "formation_energy_with_spin_orbit_eV_per_atom": -0.055, "band_gap_with_spin_orbit_eV": 0.0, "states_at_fermi_level_with_spin_orbit_per_eV_per_atom": 0.66, "dimensions_of_bonding": 3, "is_polar": false, "nearest_neighbours_Å": {"Pd–Pd": 2.7, "W–Pd": 2.7}, "neighbours": {"W": "12 Pd (8 at 2.70 and 4 at 2.78 Å) [cuboctahedron]", "Pd1": "8 Pd at 2.70 Å and 4 W at 2.78 Å [cuboctahedron]", "Pd2": "12 Pd (4 at 2.78, 4 at 2.79 and 4 at 2.84 Å) [cuboctahedron]", "Pd3": "2 W at 2.70 Å and 10 Pd at 2.70 to 2.84 Å [cuboctahedron]"}, "shortest_distances_of_other_pairs_Å": {"W–W": 3.93}, "lowest_mixture_of_other_formulas": [{"formula": "WPd8", "space_group": "I4/mmm", "share_of_atoms": 0.984, "formation_energy_eV_per_atom": -0.107, "structure_is_from": "Alexandria"}, {"formula": "W", "share_of_atoms": 0.016}], "energy_above_that_mixture_meV_per_atom": 48}, "structure": {"cell": {"a": 3.926, "c": 15.467}, "sites": [["W", "2a", 0, 0, 0], ["Pd", "2b", 0, 0, 0.5], ["Pd", "4e", 0, 0, 0.2523], ["Pd", "8g", 0, 0.5, 0.1197]], "relaxed_in": "r²SCAN", "before_relaxation": {"source": "a calculated one from the Alexandria database", "space_group": "I4/mmm", "cell": {"a": 3.964, "c": 15.625}, "sites": [["W", "2a", 0, 0, 0], ["Pd", "2b", 0, 0, 0.5], ["Pd", "4e", 0, 0, 0.2523], ["Pd", "8g", 0, 0.5, 0.1198]]}}, "notes_on_the_results": {"notes": ["The relaxed crystal is itself among the listed phases, one from Alexandria.", "No lower state came from starting with parallel or opposed spins."]}, "run_times": {"relaxation_and_ground_state": ["The learned potential PET-MAD, first guess at the structure, which DFT may not use (8 atoms): 10 s on 4 vCPUs (Intel Xeon).", "r²SCAN single point, 12 runs: from 5 s (8 atoms, 243 k-points, light settings) to 58 s (16 atoms, 288 k-points, spin-polarised, light settings) on 4 vCPUs, summing to 3.7 min.", "r²SCAN relaxation (8 atoms, 400 k-points, 4 steps): 16 s on 4 vCPUs (Intel Xeon Platinum 8488C).", "r²SCAN single point with band energies (8 atoms, 400 k-points, bands at 172 k-points): 9 s on 4 vCPUs (AMD EPYC 9R45).", "r²SCAN single point with density of states (8 atoms, 144 k-points, 1,152-point k-mesh for the density of states): 14 s on 4 vCPUs (Intel Xeon 6975P-C).", "r²SCAN+SOC single point with density of states (8 atoms, 144 k-points, 1,152-point k-mesh for the density of states): 24 s on 4 vCPUs (Intel Xeon 6975P-C).", "Together these used 20 vCPU-minutes."]}}